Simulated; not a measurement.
{"formula": "Pd20Te7", "space_group": "R-3", "property": "lattice thermal conductivity", "of": {"temperature_K": 600}, "method": {"name": "the phonons' Boltzmann equation with three-phonon, four-phonon and isotope scattering but none by electrons, and wave-like tunnelling between branches, on forces from r²SCAN", "program": "The DFT code, phono3py 4.13 and FourPhonon 1.3, with our own scripts for the force constants", "known_error": "In our tests near 300 K, some in PBEsol, crystals that were too anharmonic for this method or had imaginary modes came out at 0.3 to 4 times the measured value."}, "notes": ["In r²SCAN the crystal has no gap, or one of under 0.1 eV. Heat that electrons carry, which is most of a good metal's, is left out, and so is their scattering of phonons. In our test, InAs, InSb and black phosphorus, whose calculated gaps are under 0.1 eV, came within 13% of their measured conductivities. Cu, TiC and θ-TaN came within 15% of the lattice's part in published calculations that have that scattering, but W was 4 times as high. Al was about 2 to 3.5 times as high as published even without it. TiN, HfN, TaC and NbC, which were checked for their high values, were 4 to 9 times as high as published lattice parts.", "An element's sites are numbered in the order in which the structure lists them.", "The supercells' electrons are smeared by 0.2 eV, which weakens any anomaly that comes from the Fermi surface.", "Wavevectors q are in the reciprocal axes of the conventional cell.", "The values leave out spin–orbit coupling."], "caution": "Some of these results are doubtful; see the notes after them.", "values": {"conductivity_W_per_m_K": null}, "structure": {"cell": {"a": 11.962, "c": 11.25}, "sites": [["Pd", "6c", 0, 0, 0.3787], ["Pd", "18f", -0.0037, 0.2263, 0.4543], ["Pd", "18f", 0.0342, 0.1719, 0.1803], ["Pd", "18f", 0.0543, 0.263, 0.9333], ["Te", "3a", 0, 0, 0], ["Te", "18f", 0.0335, 0.2315, 0.6858]], "relaxed_in": "r²SCAN", "starting_structure": "a calculated one from the Materials Project"}, "ground_state": {"method": "r²SCAN", "program": "dft", "energy_above_hull_meV_per_atom": 0, "magnetic_order": "none"}, "notes_on_the_results": {"notes": ["The conductivity isn't settled, since in displacements as large as thermal motion's at 600 K the cubic forces are 37.9% of the harmonic ones, and we trust force constants of the lattice at rest only up to 30%. The fitted force constants give no imaginary phonon.", "Its phonons' widths are on average 30.2% of their frequencies, counting none as over 100%, where we trust this perturbation theory only up to 8%. The solution itself came to 0.43 W/(m K), as a mean over directions. That and the figures below may be far off, and count as no values. In our tests, crystals that were too anharmonic mostly came out at 0.4 to 0.9 times their measured conductivities, but CuI at 4 times. The force constants were fitted to the forces in 52 randomly displaced supercells, without the long-range forces of Born charges, which need a gap.", "By direction, the solution came to 0.43 W/(m K) in the plane of a and b, and 0.42 along c.", "The heat capacity is 2.39 MJ/(m³ K). In displacements as large as classical thermal motion's, the cubic forces are 38% of the harmonic ones. The strongest bonds set that figure, which says little of a loosely held atom. Over all the modes, most of which carry little heat, the phonons' widths are on average 30.2% of their frequencies. Four-phonon collisions make 32% of the scattering of those that carry the heat.", "Half of the heat is carried by phonons below 33 cm⁻¹, and nine tenths below 132, in a spectrum that reaches 189. Half is carried by free paths of over 0.35 nm, in modes that hold 1.9% of the heat capacity. Half is carried by phonons that are faster than 0.88 km/s, and half by those that live longer than 0.37 ps. These medians follow whichever modes still carry the heat, so more scattering can raise them.", "By frequency, in steps of 20 cm⁻¹ from zero, the shares of the heat are 32, 22, 13, 9, 6, 6, 4 and 5%, with 4% above 160. By branch, counted from the lowest at each wavevector, the first 6 carry 19, 21, 5, 8, 1 and 3%, and the other 75 together 43%.", "These are the 8 modes with the largest shares of the heat on this mesh of 135 wavevectors, each with its number of equivalent wavevectors, its frequency, speed and lifetime, and their joint share: branch 1 at q = (1/3, 0, 0), ×6, 14 cm⁻¹, 1.4 km/s, 2.5 ps, 8.0%; branch 2 at q = (1/3, 0, 0), ×6, 18 cm⁻¹, 1.7 km/s, 1.4 ps, 6.2%; branch 4 at q = (0, 0, 1/5), ×2, 22 cm⁻¹, 3.1 km/s, 2.1 ps, 5.2%; branch 2 at q = (1/3, 0, 1/5), ×6, 17 cm⁻¹, 1.5 km/s, 1.3 ps, 3.8%; branch 2 at q = (0, 0, 1/5), ×2, 9 cm⁻¹, 1.5 km/s, 4.9 ps, 2.8%; branch 1 at q = (0, 0, 1/5), ×2, 9 cm⁻¹, 1.5 km/s, 4.9 ps, 2.8%; branch 1 at q = (0, 1/3, 1/5), ×6, 18 cm⁻¹, 1.3 km/s, 0.99 ps, 2.3%; branch 1 at q = (1/3, 0, 1/5), ×6, 16 cm⁻¹, 1.1 km/s, 1.1 ps, 1.8%. The modes nearest Γ also stand for the longer waves that the mesh misses, so their shares, and those of the lowest frequencies, depend on the mesh. The four-phonon rates are sampled at random, so the lifetime and share of a mode that is scattered mostly that way can be far off.", "It would be 6% higher without four-phonon scattering, the same with one isotope of each element, and the same by relaxation times. Tunnelling between modes gives 88% of it, or 0.38 W/(m K), which is left out of the shares of the heat above. In grains of 100 nm, whose walls scatter every phonon, it is 0.43 W/(m K), or 100% as much. That includes 0.38 W/(m K) of tunnelling, which was calculated again with the walls' scattering added to the modes' widths. Of the heat in those grains, tunnelling aside, half is carried below 34 cm⁻¹ and nine tenths below 132, and the lowest three branches carry 44%. Tunnelling isn't calculated again for the mean values without four-phonon scattering and with one isotope of each element, but is held at 0.38 W/(m K).", "By the fitted force constants, the lowest optical mode at Γ is 25 cm⁻¹, with 92% of its kinetic energy on Pd (46% on Pd4 and 37% on Pd3); and the lowest mode of the waves that double the cell, at q = (1/2, 0, 1/2), is 21 cm⁻¹, with 91% of its kinetic energy on Pd (32% on Pd3 and 23% on Pd4). Under 40 cm⁻¹ the fit can be off by tens of cm⁻¹, and can hide a weak instability. A mode can be low because its atoms are heavy, so these shares needn't show which atom is held most loosely.", "At 600 K its phonons are strongly damped. Heat then also shifts their frequencies, which is left out, and can change the value by a third or more.", "A separate calculation of its harmonic spectrum, by frozen waves, found no imaginary mode at its own wavevectors."]}, "run_times": {"this_property": ["Drawing of randomly displaced supercells: 2 s on 4 vCPUs (Intel Xeon).", "r²SCAN single point, 56 runs: from 80 s (108 atoms, 2×2×2 k-mesh) to 6.5 min (135 atoms, 36 k-points) on 16 vCPUs (AMD EPYC), summing to 2.6 h.", "phono3py and FourPhonon, phonon Boltzmann transport with three-phonon scattering and randomly sampled four-phonon processes, after a fit of force constants to given forces (27 atoms, 135 three-phonon q-points): 4.5 min on 16 vCPUs (Intel Xeon).", "Together these used 43 vCPU-hours."]}}